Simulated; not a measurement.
{"formula": "Sr6Al7O16F", "space_group": "I-42d", "property": "surface energy and band edges", "of": {"face": "(1 1 0)", "termination": "O (out of AlO), with half a plane of Al2O4 at 1.11 Å, Al at 1.42 Å, O at 1.85 Å, SrO2 at 2.03 Å, Al (out of AlO) at 2.21 Å and Sr at 2.33 Å beneath it as cut"}, "method": {"name": "r²SCAN on a slab, with HSE06 for the band edges that are marked so", "program": "dft", "known_error": "In our tests on ten faces, ionisation energies were on average 0.4 eV off in HSE06 and 0.8 in r²SCAN, and up to 1.1 and 1.7 too low (MgO), and seven faces' affinities 0.3 and 0.4 eV off on average, and up to 0.9 and 1.2; the surface energy is untested."}, "notes": ["The band edges are the crystal's own, and leave out the face's states in the gap.", "The cut isn't flat, but goes round some atoms.", "The cut breaks 15.0 Sr–O (2.44 to 2.59 Å) and 3.8 Al–O (1.77 to 1.79 Å) bonds per nm², for the two new faces together.", "The slab is bare and stoichiometric. A learned potential (PET-OMat) chose its cut and starting positions, from which r²SCAN relaxed it, with its middle held. A reconstruction may have been missed.", "The remaining notes are on the crystal's structure and ground state.", "The gap in r²SCAN is typically 20 to 30% too narrow, by our tests."], "caution": "Some of these results are doubtful; see the notes after them.", "structure": {"cell": {"a": 12.376, "c": 12.187}, "sites": [["Sr", "8c", 0, 0, 0.2993], ["Sr", "8d", 0.1057, 0.25, 0.125], ["Sr", "8d", 0.6403, 0.25, 0.125], ["Al", "4a", 0, 0, 0], ["Al", "8d", 0.3731, 0.25, 0.125], ["Al", "16e", 0.0163, 0.7301, 0.392], ["O", "16e", 0.0378, 0.2021, 0.7262], ["O", "16e", 0.048, 0.6021, 0.3373], ["O", "16e", 0.0669, 0.1907, 0.3119], ["O", "16e", 0.1474, 0.7153, 0.8309], ["F", "4b", 0, 0, 0.5]], "relaxed_in": "r²SCAN", "starting_structure": "a guess, made by putting other elements into another crystal's structure, and relaxing or resizing it with learned potentials", "slab": {"atoms": 180, "thickness_A": 26.3, "surface_cell": {"a": 10.66, "b": 10.66, "gamma": 110.3}}}, "values": {"surface_energy_J_per_m2": 1.29, "ionisation_energy_eV": 6.11, "electron_affinity_eV": 1.94, "ionisation_energy_hse06_eV": 6.86, "electron_affinity_hse06_eV": 1.6, "gap_at_face_eV": 3.05, "filled_surface_states_above_valence_top_eV": 1.12, "tensile_surface_stress_averaged_over_directions_N_per_m": 1.4, "outer_atoms_move_out_from_slab_middle_A": {"O": -1.31}}, "ground_state": {"method": "r²SCAN", "program": "dft", "energy_above_hull_meV_per_atom": 1, "magnetic_order": "none"}, "notes_on_the_results": {"notes": ["Relaxing forms new Sr–F bonds of 2.53 Å.", "It moves O atoms by up to 2.7 Å, so the values are of a face that has rearranged, and may no longer end as it was cut."]}, "run_times": {"this_property": ["The learned potential PET-OMat, first guess at the structure, which DFT may not use (60 atoms): 20 s on 4 vCPUs (AMD EPYC).", "The learned potential PET-OMat, screening and relaxations of candidate slabs, 6 runs: from 2.7 min (at most 128 atoms, 1 face) to 12 min (at most 200 atoms, 6 faces) on 16 vCPUs, summing to 45 min.", "r²SCAN single point, 21 runs: from 31 s (120 atoms, 4 k-points, cell with vacuum) to 28 min (180 atoms, 36 k-points, cell with vacuum) on 16 vCPUs, summing to 1.9 h.", "r²SCAN single point, 5 runs (60 atoms): from 70 s (16 k-points) to 2.2 min (14 k-points) on 4 vCPUs (Intel Xeon), summing to 7.7 min.", "r²SCAN single point (300 atoms, 15 k-points, cell with vacuum): 17 min on 32 vCPUs (Intel Xeon).", "r²SCAN relaxation in a fixed cell, 5 runs (cell with vacuum): from 75 s to 3.4 min (both of those: 120 atoms, 4 k-points, 8 steps) on 16 vCPUs, summing to 11 min.", "r²SCAN single point with band energies, 2 runs (180 atoms, bands at 14 k-points, cell with vacuum): 3.5 min (4 k-points) and 14 min (25 k-points) on 16 vCPUs.", "r²SCAN single point with band energies (60 atoms, 2×2×2 k-mesh, bands at 1 k-point): 32 s on 4 vCPUs (Intel Xeon).", "HSE06 single point (60 atoms, 2×2×2 k-mesh): 25 s on 32 vCPUs (Intel Xeon).", "HSE06 single point, 2 runs (120 atoms, 4 k-points, cell with vacuum): 4.3 to 7.2 min each on 16 vCPUs.", "Together these used 63 vCPU-hours.", "These runs were for 7 cuts of its faces together."]}}